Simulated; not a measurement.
{"formula": "Tc2MnBe16", "space_group": "R3m", "property": "vacancy", "of": {"defect": "Be vacancy", "site": ["Be", "3a", 0, 0, 0.7752], "charge": 0}, "method": {"name": "r²SCAN supercell, relaxed in a fixed cell", "program": "dft", "known_error": "In 25 pure metals the vacancy's energy was 0.3 eV from the measured one on average and up to 1.1 eV off; no alloy or metallic compound was checked, and of magnetic compounds only two oxides, whose O vacancies were 0.3 and 0.9 eV too high."}, "notes": ["It is in an antiferromagnetic supercell of 76 atoms that repeats every 9.2 Å.", "In the compound the chemical potential of Be is at most its element's, and wherever it is lower, the vacancy costs less by as much.", "An element's sites are numbered in the order in which the structure lists them.", "The remaining notes are on the crystal's structure and ground state.", "r²SCAN can give a metal moments that are too large, or that the real one lacks, and can choose the wrong order."], "values": {"formation_energy_with_its_atom_put_in_its_element_eV": 0.73, "the_same_with_no_atom_moved_eV": 1.73, "element_as": "hcp Be (space group P6_3/mmc)", "change_of_net_moment_muB": 0.4}, "structure": {"cell": {"a": 7.316, "c": 10.566}, "sites": [["Tc", "3a", 0, 0, 0], ["Tc", "3a", 0, 0, 0.3259], ["Mn", "3a", 0, 0, 0.5671], ["Be", "3a", 0, 0, 0.7752], ["Be", "9b", 0.1613, 0.8387, 0.1496], ["Be", "9b", 0.1685, 0.8315, 0.4968], ["Be", "9b", 0.1719, 0.8281, 0.8424], ["Be", "18c", 0.0276, 0.3608, 0.328]], "relaxed_in": "r²SCAN", "starting_structure": "a calculated one from the Alexandria database"}, "ground_state": {"method": "r²SCAN", "program": "dft", "energy_above_hull_meV_per_atom": 56, "magnetic_order": "antiferromagnetic"}, "notes_on_the_results": {"notes": ["Of the sites that DFT relaxed, the cheapest is Be1.", "Relaxing moves the nearest atoms: 12 Be by between 0.09 Å inwards and 0.14 Å outwards; 1 Mn by 1.12 Å inwards; 1 Tc by 0.05 Å outwards. The distances that shorten by 0.4 Å or more, to under 3.6 Å, are 3 Be–Mn from 3.48 to 2.57 Å, 3 Be–Mn from 3.63 to 2.74 Å and 1 Mn–Tc from 4.57 to 3.50 Å.", "A learned potential (PET-OMat) gave DFT its first guesses, and found no other low minimum by pushing the atoms around this vacancy. From the undistorted crystal, DFT reached the same energy. Also relaxed: Be3, 0.69 eV higher (its largest move is Mn's 0.27 Å); another Be3, 0.70 eV higher (its largest move is Mn's 0.28 Å); Be4, 0.80 eV higher (its largest move is Be's 0.17 Å); another Be4, 0.86 eV higher. That comparison is only on the relaxation's coarser k-points. Further sites were relaxed only with that potential, which puts Be5, another Be5, a third Be5 and 2 more higher, though it can misrank them."]}, "run_times": {"this_property": ["The learned potential PET-OMat, relaxations of a supercell with a vacancy (75 atoms, 10 defect positions): 38 s on 16 vCPUs (AMD EPYC).", "r²SCAN relaxation in a fixed cell, 7 runs (3×3×3 k-mesh, spin-polarised): from 58 s (75 atoms, 5 steps) to 3.5 min (75 atoms, 9 steps) on 16 vCPUs, summing to 11 min.", "r²SCAN single point, 8 runs (spin-polarised): from 17 s (38 atoms, 54 k-points) to 5.6 min (75 atoms, 216 k-points) on 16 vCPUs, summing to 14 min.", "Together these used 6.9 vCPU-hours.", "Its runs, timed or not, include those on the perfect crystal, but not any shared ones behind its element's energy."]}}